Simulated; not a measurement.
{"formula": "KCuZrS3", "space_group": "Cmcm", "property": "infrared spectrum", "method": {"name": "r²SCAN, from the harmonic vibrations at Γ and the Born charges", "program": "dft", "known_error": "In our tests of r²SCAN on 200 measured infrared and Raman lines of 41 crystals, half of the frequencies were within 1.6% and nine in ten within 7%, soft ones worst, but no intensity was compared with a measurement."}, "notes": ["By symmetry, the optical modes are 5Ag + 4B1g + B2g + 5B3g, seen in Raman spectra alone; 6B1u + 6B2u + 4B3u, seen in infrared spectra alone; and 2Au, seen in neither.", "Only a few kinds of bond are examined in naming a mode's motion, so it may also stretch others.", "The lines are at their harmonic, transverse frequencies. Stability away from Γ wasn't calculated. Intensities are areas, averaged over directions and for a mole of the formula as it's written. A relative one has the largest as 100, and is null where symmetry forbids the line. Brackets give the direction of the field that is absorbed. Only the main shares of the kinetic energy are given.", "The remaining notes are on the crystal's structure and ground state.", "r²SCAN puts Cu's and Ag's filled d levels too high, so such a compound's gap is typically 0.6 to 1.1 eV too narrow, and can close."], "values": {"infrared_active_lines": 16, "strongest_line_cm-1": 149, "its_intensity_km_per_mol": 1348, "total_intensity_km_per_mol": 3417, "highest_polar_longitudinal_frequency_cm-1": 336, "lines": [{"frequency_cm-1": 63, "symmetry": "B1u (∥ c)", "relative_intensity": 8, "raman_active": false, "kinetic_energy": "Zr 51%, K 37%"}, {"frequency_cm-1": 69, "symmetry": "Au", "relative_intensity": null, "raman_active": false, "kinetic_energy": "Zr 86%"}, {"frequency_cm-1": 76, "symmetry": "B3u (∥ a)", "relative_intensity": 11, "raman_active": false, "kinetic_energy": "Cu 51%, Zr 42%"}, {"frequency_cm-1": 78, "symmetry": "B1g", "relative_intensity": null, "raman_active": true, "kinetic_energy": "Cu 66%, K 23%"}, {"frequency_cm-1": 79, "symmetry": "Ag", "relative_intensity": null, "raman_active": true, "kinetic_energy": "Cu 61%, S 26%"}, {"frequency_cm-1": 87, "symmetry": "B1u (∥ c)", "relative_intensity": 42, "raman_active": false, "kinetic_energy": "Cu 35%, Zr 28%, K 19%"}, {"frequency_cm-1": 97, "symmetry": "B3g", "relative_intensity": null, "raman_active": true, "kinetic_energy": "K 99%"}, {"frequency_cm-1": 101, "symmetry": "B3u (∥ a)", "relative_intensity": 2, "raman_active": false, "kinetic_energy": "K 75%"}, {"frequency_cm-1": 102, "symmetry": "B1g", "relative_intensity": null, "raman_active": true, "kinetic_energy": "K 76%, Cu 23%"}, {"frequency_cm-1": 105, "symmetry": "B1u (∥ c)", "relative_intensity": 0, "raman_active": false, "kinetic_energy": "Zr 41%, K 31%, S 28%"}, {"frequency_cm-1": 118, "symmetry": "B2u (∥ b)", "relative_intensity": 0, "raman_active": false, "kinetic_energy": "Cu 57%, Zr 22%, S 17%"}, {"frequency_cm-1": 120, "symmetry": "B3g", "relative_intensity": null, "raman_active": true, "kinetic_energy": "Cu 77%, S 22%"}, {"frequency_cm-1": 128, "symmetry": "Ag", "relative_intensity": null, "raman_active": true, "kinetic_energy": "K 85%"}, {"frequency_cm-1": 137, "symmetry": "B2u (∥ b)", "relative_intensity": 8, "raman_active": false, "kinetic_energy": "K 81%"}, {"frequency_cm-1": 146, "symmetry": "Au", "relative_intensity": null, "raman_active": false, "kinetic_energy": "S 86%"}, {"frequency_cm-1": 149, "symmetry": "B3u (∥ a)", "relative_intensity": 100, "raman_active": false, "kinetic_energy": "S 71%, Zr 17%"}, {"frequency_cm-1": 180, "symmetry": "B2u (∥ b)", "relative_intensity": 0, "raman_active": false, "kinetic_energy": "Zr 78%, S 17%"}, {"frequency_cm-1": 207, "symmetry": "B1u (∥ c)", "relative_intensity": 62, "raman_active": false, "kinetic_energy": "S 65%, Cu 29%"}, {"frequency_cm-1": 226, "symmetry": "B1g", "relative_intensity": null, "raman_active": true, "kinetic_energy": "S 97%"}, {"frequency_cm-1": 227, "symmetry": "B2g", "relative_intensity": null, "raman_active": true, "kinetic_energy": "S 100%"}, {"frequency_cm-1": 249, "symmetry": "Ag", "relative_intensity": null, "raman_active": true, "kinetic_energy": "S 73%, Cu 27%", "motion": "stretches Cu–S"}, {"frequency_cm-1": 253, "symmetry": "B3g", "relative_intensity": null, "raman_active": true, "kinetic_energy": "S 90%"}, {"frequency_cm-1": 262, "symmetry": "B1g", "relative_intensity": null, "raman_active": true, "kinetic_energy": "S 90%", "motion": "stretches Cu–S"}, {"frequency_cm-1": 262, "symmetry": "B3u (∥ a)", "relative_intensity": 0, "raman_active": false, "kinetic_energy": "S 88%", "motion": "stretches Cu–S"}, {"frequency_cm-1": 266, "symmetry": "B1u (∥ c)", "relative_intensity": 0, "raman_active": false, "kinetic_energy": "S 65%, Zr 35%"}, {"frequency_cm-1": 281, "symmetry": "B2u (∥ b)", "relative_intensity": 0, "raman_active": false, "kinetic_energy": "S 75%, Zr 16%", "motion": "stretches Cu–S"}, {"frequency_cm-1": 284, "symmetry": "Ag", "relative_intensity": null, "raman_active": true, "kinetic_energy": "S 98%"}, {"frequency_cm-1": 285, "symmetry": "B2u (∥ b)", "relative_intensity": 4, "raman_active": false, "kinetic_energy": "S 77%, Zr 22%"}, {"frequency_cm-1": 302, "symmetry": "B3g", "relative_intensity": null, "raman_active": true, "kinetic_energy": "S 90%", "motion": "stretches Cu–S"}, {"frequency_cm-1": 307, "symmetry": "B2u (∥ b)", "relative_intensity": 10, "raman_active": false, "kinetic_energy": "S 70%, Zr 22%"}, {"frequency_cm-1": 311, "symmetry": "B1u (∥ c)", "relative_intensity": 4, "raman_active": false, "kinetic_energy": "S 80%", "motion": "stretches Cu–S"}, {"frequency_cm-1": 324, "symmetry": "Ag", "relative_intensity": null, "raman_active": true, "kinetic_energy": "S 99%"}, {"frequency_cm-1": 338, "symmetry": "B3g", "relative_intensity": null, "raman_active": true, "kinetic_energy": "S 98%"}]}, "structure": {"cell": {"a": 3.753, "b": 14.108, "c": 9.807}, "sites": [["K", "4c", 0, 0.2557, 0.25], ["Cu", "4c", 0, 0.5342, 0.25], ["Zr", "4a", 0, 0, 0], ["S", "4c", 0, 0.9368, 0.25], ["S", "8f", 0, 0.379, 0.5544]], "relaxed_in": "r²SCAN", "starting_structure": "a calculated one from the Materials Project"}, "ground_state": {"method": "r²SCAN", "program": "dft", "energy_above_hull_meV_per_atom": 0, "magnetic_order": "none"}, "notes_on_the_results": {"notes": ["The Born charges, as means over directions and each element's atoms, are 1.36 for K, −0.14 for Cu, 5.81 for Zr and −2.34 for S. A line's dipole needn't follow from the mean Born charges, since their principal values run from 1.04 to 1.86 for K, from −0.56 to 0.17 for Cu, from 2.00 to 7.76 for Zr and from −4.74 to −0.91 for S."]}, "run_times": {"this_property": ["r²SCAN DFPT Γ-point phonons, permittivity and Born charges with their ground state (12 atoms, 120 k-points, 675-point k-mesh for the density and further k-points of its own for the field's response): 2.8 min on 16 vCPUs (AMD EPYC)."]}}